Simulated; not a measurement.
{"formula": "LiAcRuH6", "space_group": "P-6m2", "property": "band gap", "method": {"name": "HSE06, without phonons or spin–orbit coupling, but for the values that name the coupling", "program": "dft", "known_error": "In our tests on 13 compounds of Ru, Rh or Os without moments, to which it gave under 2.3 eV, HSE06's gap was always wider than the measured one, by 0.35 eV on average."}, "notes": ["The change that spin–orbit coupling makes to the gap is from HSE06 made self-consistent with it."], "structure": {"cell": {"a": 4.818, "c": 4.606}, "sites": [["Li", "1a", 0, 0, 0], ["Ac", "1d", "1/3", "2/3", 0.5], ["Ru", "1e", "2/3", "1/3", 0], ["H", "6n", 0.8162, 0.1838, 0.2448]], "relaxed_in": "r²SCAN", "starting_structure": "a calculated one from the Alexandria database"}, "values": {"band_gap_eV": 0.99, "gap_type": "indirect", "valence_top_at": "M", "conduction_bottom_at": "H", "least_direct_gap_eV": 1.34, "least_direct_gap_at": "H", "band_gap_with_spin_orbit_eV": 0.89, "least_direct_gap_with_spin_orbit_eV": 1.28}, "ground_state": {"method": "r²SCAN", "program": "dft", "energy_above_hull_meV_per_atom": 29, "band_gap_eV": 0.22, "band_gap_with_spin_orbit_eV": 0.12, "magnetic_order": "none"}, "run_times": {"this_property": ["HSE06 single point with band energies, 2 runs (9 atoms): 13 s (4×4×4 k-mesh, bands at 2 k-points) and 24 s (6×6×6 k-mesh, bands at 1 k-point) on 16 vCPUs (Intel Xeon).", "HSE06 single point (9 atoms, 6×6×6 k-mesh): 17 s on 16 vCPUs (Intel Xeon).", "HSE06+SOC single point with band energies (9 atoms, 4×4×4 k-mesh, bands at 2 k-points): 5.6 min on 16 vCPUs (Intel Xeon).", "Together these used 1.7 vCPU-hours."]}}